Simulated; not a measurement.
{"formula": "Nb4C2SbAs", "space_group": "P-6m2", "property": "Bader charges", "method": {"name": "r²SCAN, with Bader's analysis of the density", "program": "our DFT code", "known_error": "In our tests on over 100 crystals, our DFT code's and VASP's mean charges of an element differed by 0.01 e in the median, and by about 0.3 e at most, in perchlorates, where our DFT code's match a calculation with all the electrons."}, "notes": ["Sites are numbered by element in the order of the structure's list, and are given only where an element's atoms differ by 0.05 e or more.", "A Bader charge is not an oxidation state: in a salt it's usually smaller, and in an alloy it also counts how the atoms share the space.", "Our own script averages the atoms' charges, and gives any maximum of the density on a bond between two like atoms of a non-metal or metalloid to those atoms.", "Electrons between the atoms, as in an electride, count as an atom's unless the density has a maximum there.", "The values leave out spin–orbit coupling."], "structure": {"cell": {"a": 3.352, "c": 12.457}, "sites": [["Nb", "2g", 0, 0, 0.3527], ["Nb", "2h", "1/3", "2/3", 0.1742], ["C", "2i", "2/3", "1/3", 0.2606], ["Sb", "1a", 0, 0, 0], ["As", "1d", "1/3", "2/3", 0.5]], "relaxed_in": "r²SCAN", "starting_structure": "a calculated one from the Open Quantum Materials Database"}, "values": {"mean_charges_e": {"Nb": 1.42, "C": -1.87, "Sb": -0.8, "As": -1.14}, "charges_of_unlike_sites_e": {"Nb1": 1.5, "Nb2": 1.35}, "mean_basin_volumes_Å3": {"Nb": 13.0, "C": 12.1, "Sb": 24.7, "As": 20.5}}, "ground_state": {"method": "r²SCAN", "program": "our DFT code", "energy_above_hull_meV_per_atom": 35, "magnetic_order": "none"}, "run_times": {"this_property": ["Our DFT code, r²SCAN single point with Bader charges (8 atoms, 900 k-points): 29 s on 4 vCPUs (AMD EPYC)."]}}